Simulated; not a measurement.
{"formula": "Na3Mg2TcO6", "space_group": "C2/m", "property": "orbital make-up of the electronic states", "method": {"name": "r²SCAN, with Löwdin's projections of the states", "program": "our DFT code", "known_error": "In our tests on 61 crystals, our DFT code and VASP agreed within 0.05 eV on a centre and 1 point on a share nine times in ten, but another choice of orbitals often changes a share by 10 to 60% of itself, and typically moves a centre by 0.1 eV, or by 0.3 for an early metal's d and 0.7 for a metal's p."}, "notes": ["Our DFT code projects the states on free atoms' orbitals, made orthogonal by Löwdin's method, and our own script averages over energy, so counts and shares are approximate.", "A shell's centre is the mean energy of the middle 80% of its filled states, over all its element's atoms, and its marks are the means around their 10% and 90% points. Its count includes its share of the bonds, so a formally empty shell has one too.", "What a shell has below the lowest energy that is counted, as in the 2s bands of N, O and F, is left out, so its count can be short.", "Energies are from the valence-band top, and states are counted down to −12 eV. A shell may have gaps between its marks, so its centre is a mean and needn't be a level. Weight in a distant band can pull a mark far out, and the centre too.", "The shares of the highest filled and the lowest empty state are means over any states that are degenerate with them. Those within 0.3 eV can differ, since a flatter band nearby can outweigh that state.", "The rest of the states lies in shells that aren't named, such as most elements' outer s, or in no orbital, as between the atoms. Most metals' empty p shells aren't projected on, so their neighbours' counts and shares take in part of that weight.", "The remaining notes are on the crystal's structure and ground state.", "r²SCAN can choose the wrong magnetic order, or give one to a crystal that really has none."], "caution": "The crystal's structure or ground state is in some doubt; see the notes after the results.", "structure": {"cell": {"a": 5.257, "b": 9.167, "c": 5.605, "beta": 108.27}, "sites": [["Na", "2a", 0, 0, 0], ["Na", "4g", 0, 0.3292, 0], ["Mg", "4h", 0, 0.1681, 0.5], ["Tc", "2d", 0, 0.5, 0.5], ["O", "4i", 0.2543, 0, 0.7003], ["O", "8j", 0.2265, 0.3411, 0.7042]], "relaxed_in": "r²SCAN", "starting_structure": "a calculated one from the Alexandria database"}, "values": {"filled_shells": {"Tc 4d": {"electrons_per_atom": 4.6, "centre_eV": -4.35, "lower_mark_eV": -6.1, "upper_mark_eV": -0.2}, "O 2p": {"electrons_per_atom": 5.2, "centre_eV": -3.37, "lower_mark_eV": -5.6, "upper_mark_eV": -2.0}}, "shares_within_0.3_eV_of_the_valence_band_top_percent": {"Tc 4d": 52, "O 2p": 44, "the rest": 4}, "shares_within_0.3_eV_of_the_conduction_band_bottom_percent": {"Tc 4d": 57, "O 2p": 39, "the rest": 4}, "shares_of_the_highest_filled_state_percent": {"Tc 4d": 52, "O 2p": 44, "the rest": 4}, "shares_of_the_lowest_empty_state_percent": {"Tc 4d": 59, "O 2p": 36, "the rest": 5}, "other_spins_edge_below_the_valence_band_top_eV": 1.68, "other_spins_edge_above_the_conduction_band_bottom_eV": 0.84, "top_and_bottom_have_opposite_spins": false}, "ground_state": {"method": "r²SCAN", "program": "our DFT code", "energy_above_hull_meV_per_atom": 1, "magnetic_order": "ferromagnetic"}, "notes_on_the_results": {"notes": ["The remaining notes are on the crystal's structure and ground state.", "A distortion to a lower symmetry strains the crystal by up to 0.6% and shifts atoms by up to 0.03 Å, which is averaged out in the structure that is given.", "Without a U, the gap in r²SCAN of a compound with moments on an open d shell can be several times too narrow."]}, "run_times": {"this_property": ["Our DFT code, r²SCAN single point with density of states (24 atoms, 144 k-points, 847-point k-mesh for the density of states, spin-polarised): 2.0 min on 16 vCPUs (AMD EPYC)."]}}